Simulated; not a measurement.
{"formula": "NaIn(TeO3)2", "space_group": "Pbca", "property": "relaxed structure and ground state", "method": {"name": "BEEF-vdW", "program": "VASP 6.6.1", "in_general": "The crystal is relaxed with density functional theory in VASP, a plane-wave PAW code, using BEEF-vdW, a nonlocal van der Waals functional that was trained on molecules, solids and surfaces, with spin. DFT starts from a learned potential's guess (PET-MAD or PET-OMat) where that lies near the starting structure, and from the starting structure too where the guess goes far. A few collinear magnetic orders are tried wherever a moment survives, and the relaxation keeps the starting symmetry unless such an order lowers it. All this is at 0 K, for perfectly ordered crystals, without zero-point energy, spin–orbit coupling or a Hubbard U. VASP gives the energies, forces and stresses, and our own optimiser moves the atoms and the cell, with the stress corrected for the finite cutoff."}, "structure": {"cell": {"a": 8.491, "b": 13.932, "c": 10.801}, "sites": [["Na", "8c", 0.1058, 0.1424, 0.2698], ["In", "8c", 0.2055, 0.0144, 0.0041], ["Te", "8c", 0.0297, 0.0795, 0.7178], ["Te", "8c", 0.1552, 0.7465, 0.0195], ["O", "8c", -0.0001, 0.5117, 0.6271], ["O", "8c", 0.0966, 0.7344, 0.6848], ["O", "8c", 0.1046, 0.5326, 0.134], ["O", "8c", 0.1611, 0.1686, 0.049], ["O", "8c", 0.1827, 0.5552, 0.8311], ["O", "8c", 0.2321, 0.1378, 0.4805]], "relaxed_in": "BEEF-vdW", "starting_structure": "a measured one from the Crystallography Open Database", "before_relaxation": {"space_group": "Pbca", "cell": {"a": 8.265, "b": 13.568, "c": 10.673}, "sites": [["Na", "8c", 0.1225, 0.145, 0.2648], ["In", "8c", 0.2052, 0.013, 0.0023], ["Te", "8c", 0.0307, 0.0799, 0.7187], ["Te", "8c", 0.1513, 0.7446, 0.0192], ["O", "8c", 0.0008, 0.5136, 0.6263], ["O", "8c", 0.1062, 0.7336, 0.6857], ["O", "8c", 0.1076, 0.533, 0.1338], ["O", "8c", 0.1596, 0.1678, 0.0417], ["O", "8c", 0.1824, 0.5548, 0.8313], ["O", "8c", 0.2391, 0.139, 0.4761]]}}, "values": {"volume_Å3_per_atom": 15.97, "density_g_per_cm3": 5.08, "formation_energy_eV_per_atom": -1.338, "band_gap_eV": 3.07, "least_direct_gap_eV": 3.07, "magnetic_order": "none"}, "measured": ["Measured at 298 K: a = 8.265 Å, b = 13.568 Å and c = 10.673 Å (Bae et al., Inorganic Chemistry, 2014; COD 4341254). The relaxed volume is 6.8% larger. In the measured cell, the relaxed fractional coordinates put every atom within 0.16 Å of its measured place."], "notes_on_the_results": {"notes": ["Relaxed NaIn(TeO₃)₂: space group Pbca, 80 atoms in the primitive cell, 15.97 Å³ per atom, 5.08 g/cm³", "Neighbours: Na has 8 O at 2.46 to 3.25 Å. In has 6 O at 2.15 to 2.25 Å [InO₆ octahedron, angles 76 to 103°]. Te1 and Te2 have 3 O at 1.87 to 1.94 Å [TeO₃ trigonal pyramid]. O1 has 1 Te at 1.94 Å, 2 In at 2.22 and 2.25 Å and 1 Na at 2.79 Å. O2 has 1 Te at 1.87 Å and 2 Na at 2.48 and 3.19 Å. O3, O4 and O6 have 1 Te at 1.91 to 1.93 Å, 1 In at 2.15 to 2.24 Å and 1 Na at 2.46 to 2.57 Å. O5 has 1 Te at 1.91 Å, 1 In at 2.17 Å (Te–O–In 134°) and 1 Na at 2.91 Å. The shortest Na–Te distance is 3.30 Å, Na–In 3.48 Å and In–In 3.51 Å.", "Formation energy: −1.338 eV per atom, from bcc Na (space group Im-3m), tetragonal In (space group I4/mmm), trigonal Te (space group P3_121) and O₂ molecules.", "Magnetism: no moments survive from a start with parallel spins.", "Band gap (BEEF-vdW): 3.07 eV, direct, at Γ. The conduction bands are as low at a point near k = (0, 0, 0.22), to within 0.01 eV. Here k is in the reciprocal axes of the conventional cell."]}, "run_times": {"this_calculation": ["The learned potential PET-MAD, first guess at the structure, which DFT may not use (80 atoms): 17 s on 4 vCPUs (AMD EPYC).", "VASP, BEEF-vdW single point, 2 runs (80 atoms): 29 min (8 k-points, spin-polarised, light settings) and 37 min (24 k-points) on 32 vCPUs.", "The learned potential PET-OMat, finite-difference Hessian to precondition DFT's relaxation (80 atoms): 29 s on 4 vCPUs (AMD EPYC).", "VASP, BEEF-vdW relaxation (80 atoms, 8 k-points, 5 steps): 51 min on 32 vCPUs (Intel Xeon).", "VASP, BEEF-vdW single point with band energies (80 atoms, 12 k-points, bands at 68 k-points): 3.2 h on 32 vCPUs (AMD EPYC).", "Together these used 165 vCPU-hours."]}}